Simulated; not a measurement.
{"formula": "KPtF6", "space_group": "R-3", "property": "magnetic moments under pressure", "method": {"name": "r²SCAN, from cells of slightly less and more volume with the shape and atoms relaxed, at 0 K", "program": "dft", "known_error": "In our tests of r²SCAN on three strongly magnetic metals, the net moment's fall with pressure was within 12% of the measured one in two of them, but three times too small in YFe₂, and in 29 crystals whose d ln m/d ln V was 1 or more, another meta-GGA found no magnetic order in half, and typically differed by a factor of two in the rest."}, "notes": ["The remaining notes are on the crystal's structure and ground state.", "The ground state's two gaps alone don't show whether spin–orbit coupling has inverted the bands.", "Without a U, r²SCAN can turn an insulating oxide or halide with moments into a metal.", "The magnetic orders were compared without spin–orbit coupling, which is strong on Pt, and can change which is lowest.", "r²SCAN can give a metal moments that are too large, or that the real one lacks, and can choose the wrong order."], "caution": "Some of these results are doubtful; see the notes after them.", "values": {"log_moment_slope_with_log_volume": 0.01, "hydrostatic_bulk_modulus_GPa": 21.6}, "structure": {"cell": {"a": 7.391, "c": 7.287}, "sites": [["K", "3a", 0, 0, 0], ["Pt", "3b", 0, 0, 0.5], ["F", "18f", 0.0599, 0.2301, 0.6545]], "relaxed_in": "r²SCAN", "starting_structure": "a calculated one from the Materials Cloud three-dimensional crystals database, as copied in the data set Massive Atomic Diversity"}, "ground_state": {"method": "r²SCAN", "program": "dft", "energy_above_hull_meV_per_atom": 0, "magnetic_order": "ferromagnetic", "kind_of_order_is_decided_in_this_method": false}, "notes_on_the_results": {"notes": ["With 2% less and more volume (steps of 0.02 in ln V), and the shape and atoms relaxed, in the same magnetic order, the pressure changes by +0.46 and −0.40 GPa, which is a bulk modulus of 21.6 GPa. Each 1% of volume changes a by 0.32% and c by 0.37%.", "The integral of the spin density's size, which is 0.13 μB per atom, changes by −0.02% when squeezed and by +0.02% when stretched, so d ln m/d ln V is 0.01. The net moment doesn't change.", "In this method a strain lowers the structure's energy, so it is mechanically unstable, and these results are for it with its symmetry kept.", "Spin–orbit coupling may invert the bands, and these values, which leave it out, could then be far off.", "The remaining notes are on the crystal's structure and ground state.", "The magnetic order is undecided, since the lowest states are too close to rank with confidence.", "The Pt ions lie on a symmetry axis and, by a rough count from the net moment, may have their d level partly filled. Uniform strains that split it led to no clearly lower state, but no run started from a Jahn–Teller distortion that alternates from ion to ion. So r²SCAN could have missed a gap that needs such a distortion, or an order of the orbitals or charges."]}, "run_times": {"this_property": ["r²SCAN relaxation in a fixed cell, 5 runs (8 atoms, 896 k-points, spin-polarised): from 15 s (1 step) to 25 s (5 steps) on 16 vCPUs (AMD EPYC), summing to 90 s."]}}